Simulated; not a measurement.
{"material": "amorphous SiO₂/largely crystalline HfO₂ with an oxide layer of 75% Li and 25% Ga", "family": "dipole layers between amorphous silica and largely crystalline hafnia", "design": {"dopant": "Li", "codopant": "Ga", "share": 25}, "added_cations_1e14_per_cm2": {"Ga": 1.81, "Li": 5.44}, "method": "Learned potentials made this structure. NEP89 quenched the two films, and PET-MAD relaxed them, and then, with every mass set to 25 u, melted the middle of the stack at 5000 K, held it at 3200 K for 4.5 ps, cooled it to 1400 K in 9 ps and then to 100 K, and relaxed it. r²SCAN at 500 eV (PAW, Γ point, dipole correction) then relaxed it for up to 12 steps, towards 0.12 eV/Å. Atoms tagged 0 stayed where the potentials put them, and those tagged 2 moved as one body. The undoped stacks' and crystalline oxides' values were calculated beforehand in the DFT code, with the same PAW files. A threshold shift is the vacuum step of a blank, which is the same stack with a layer of HfO₂, less this stack's.", "check_against_measurements": "This method missed its check: for six elements, differences between mean shifts were 0.32 V off, where 0.25 was allowed and predicting no change gives 0.44. That supports a large change's direction, and not its size. The other quantities are unchecked. No measured shift was compared for Ga. No measured shift was compared for Li.", "limits": "There is no silicon channel, gate metal or fixed charge, and the layer was put at the interface by hand. The potentials have no explicit long-range electrostatics. PET-MAD's energies favour large dipoles more than r²SCAN's do, so it probably exaggerates differences between layers. The slab's free faces can set its gap. The melt's height is fixed by an assumed volume for each oxide, which the added thickness mostly repeats.", "note": "This is one small glass. Its step scatters from glass to glass by 0.6 to 1.2 V, depending on the layer, so only the mean of many is a prediction. A state's shares are as the DFT code divides it among the atoms, and another division would give other shares.", "zero_of_the_shifts": "The blank only adds HfO₂ to HfO₂, which should shift nothing, yet its vacuum step lies 0.26 ± 0.05 V from that of the stack with no layer, for an unknown cause. So the zero of these shifts is unsure by about that much, and those from the blank were mostly more negative than the measured ones.", "threshold_shift_of_all_cells_V": {"mean": -0.715, "standard_error": 0.075, "cells": 126, "mean_from_the_stack_with_no_layer": -0.449}, "r2SCAN": {"vacuum_step_hafnia_less_silica_eV": -1.085, "slab_gap_eV": 4.254, "highest_filled_state_shares": {"O": 0.92, "Si": 0.0, "Hf": 0.06, "Li": 0.02, "Ga": 0.0}, "lowest_empty_state_shares": {"O": 0.39, "Si": 0.0, "Hf": 0.61, "Li": 0.0, "Ga": 0.0}, "threshold_shift_V": -0.737, "largest_force_left_eV_per_angstrom": 0.099, "dopants": {"Ga": {"effective_coordination_number": 3.89, "oxygen_bond_angstrom": 1.851, "share_of_its_oxygens_on_Si": 0.62, "share_of_its_oxygens_on_Hf": 0.62}, "Li": {"effective_coordination_number": 3.06, "oxygen_bond_angstrom": 1.936, "share_of_its_oxygens_on_Si": 0.71, "share_of_its_oxygens_on_Hf": 0.53}}, "Si_O_Si_bridges": 41, "oxygens_on_one_Si": 14, "O_O_bonds": 0}, "structure_from_the_learned_potentials": {"cell_angstrom": [10.5, 10.5, 28.0], "elements": "O O Si O O O O O O Si Si Si Si O O Si O Si O O O Si Si O O Si O O Si O O O O Si O Si Si O O Si O O O O O O O O Si O O O Si O O O O Si Si Si Si O Si Si O O O O O Si O O Hf O O Hf O Hf Hf O O O Hf Hf O O Hf O Hf O Hf O O O Hf O Hf O O O O O Hf O O O O O O O O O O O O O O O O Hf O O Hf Hf O O O Hf O O Hf Hf O O O Hf O O Hf Hf O Hf Hf Hf Li O O Li Li O O Ga O O Li Ga Li Li", "tags": "11001001010010001110111011101010100111100110100101100101011000010011101021212121212121112222221211111221222211121111211111121122221122221221212211111111111111", "positions_angstrom": [[0.965, 3.527, 12.958], [4.313, 8.639, 10.095], [0.344, 5.976, 6.396], [9.718, 9.804, 5.585], [4.898, 1.416, 10.115], [4.152, 6.838, 8.083], [7.251, 0.693, 5.469], [9.697, 5.017, 11.659], [0.529, 8.757, 7.704], [6.431, 1.292, 10.618], [0.458, 9.596, 9.076], [3.5, 6.407, 6.656], [8.62, 6.526, 15.327], [6.832, 5.11, 6.946], [0.654, 3.058, 8.128], [5.507, 4.121, 6.815], [7.016, 10.46, 9.919], [9.824, 9.26, 11.871], [7.452, 5.155, 9.276], [6.113, 8.684, 8.089], [2.377, 2.224, 9.91], [6.283, 4.007, 9.58], [9.146, 6.318, 12.469], [4.323, 5.068, 6.199], [2.568, 8.404, 12.208], [2.982, 9.182, 10.881], [8.391, 9.794, 12.561], [5.189, 3.599, 8.323], [0.831, 2.104, 9.404], [5.562, 2.706, 5.943], [7.066, 7.012, 15.143], [8.28, 10.356, 7.672], [8.955, 2.645, 12.869], [6.818, 10.139, 8.356], [4.544, 0.043, 5.553], [3.531, 1.642, 10.884], [4.428, 4.305, 12.094], [6.491, 1.095, 12.218], [9.792, 9.322, 10.198], [5.759, 1.071, 6.106], [3.595, 9.379, 7.703], [3.116, 5.232, 12.005], [7.093, 2.668, 10.072], [9.48, 6.137, 7.326], [3.732, 2.794, 11.999], [8.721, 3.647, 7.676], [3.735, 7.748, 5.694], [1.812, 9.125, 9.81], [0.486, 8.895, 6.069], [0.006, 2.707, 10.666], [10.059, 7.659, 12.257], [1.92, 6.02, 6.874], [4.563, 8.34, 8.507], [4.855, 5.335, 16.116], [1.916, 9.595, 5.625], [5.42, 4.513, 10.848], [0.292, 7.362, 5.5], [7.108, 0.009, 13.31], [4.893, 4.001, 15.1], [8.717, 0.44, 6.201], [3.476, 9.358, 6.075], [0.119, 4.393, 5.918], [10.071, 3.192, 6.912], [10.051, 3.457, 12.099], [9.642, 1.796, 6.199], [0.574, 0.648, 8.7], [6.063, 9.315, 13.648], [3.129, 0.206, 11.49], [5.2, 4.313, 13.527], [8.234, 5.179, 7.813], [0.371, 10.262, 12.512], [5.866, 0.78, 7.702], [6.682, 5.785, 21.004], [3.407, 7.806, 15.095], [4.933, 6.898, 20.713], [6.286, 6.61, 17.184], [6.68, 4.412, 22.476], [3.096, 6.872, 13.318], [1.434, 3.121, 22.104], [7.634, 6.766, 12.218], [3.184, 4.412, 22.475], [6.705, 0.224, 18.875], [8.433, 8.372, 22.1], [6.939, 1.641, 16.683], [1.436, 9.627, 20.518], [7.422, 0.893, 14.612], [8.396, 4.134, 18.31], [3.483, 3.181, 15.177], [3.182, 5.785, 21.002], [3.182, 9.662, 22.476], [10.183, 0.538, 21.0], [10.183, 4.415, 22.477], [3.183, 1.971, 22.531], [6.683, 7.221, 22.529], [1.339, 9.573, 18.428], [1.434, 4.376, 20.52], [10.477, 6.799, 17.443], [10.009, 5.582, 18.93], [1.282, 5.322, 16.903], [8.607, 0.362, 16.912], [2.328, 5.549, 14.711], [8.431, 4.376, 20.521], [8.433, 3.121, 22.104], [10.22, 0.395, 18.891], [10.183, 1.973, 22.528], [3.182, 7.221, 22.527], [4.933, 1.65, 20.714], [10.183, 7.224, 22.528], [3.058, 2.737, 18.038], [1.749, 7.867, 17.423], [10.056, 8.385, 18.594], [8.431, 9.626, 20.516], [7.009, 8.387, 17.793], [8.653, 2.889, 16.585], [4.93, 6.844, 12.928], [3.225, 10.299, 18.794], [8.432, 6.901, 20.713], [3.046, 5.602, 18.791], [6.822, 5.608, 18.774], [10.22, 1.708, 17.109], [4.606, 7.704, 17.547], [6.105, 3.064, 15.53], [3.01, 1.384, 16.26], [6.682, 0.536, 21.004], [5.022, 0.53, 16.839], [10.322, 3.099, 18.506], [10.182, 9.664, 22.47], [1.434, 8.372, 22.1], [4.932, 9.623, 20.519], [1.434, 1.653, 20.713], [8.455, 9.613, 18.443], [1.746, 4.096, 18.474], [4.934, 4.374, 20.518], [6.684, 1.971, 22.53], [6.683, 9.662, 22.475], [4.933, 8.369, 22.102], [3.109, 0.369, 14.684], [8.432, 1.652, 20.712], [3.182, 0.536, 21.004], [3.046, 6.512, 16.566], [1.432, 6.901, 20.712], [5.07, 9.606, 18.304], [10.182, 5.787, 21.004], [4.934, 3.12, 22.102], [4.336, 9.498, 14.67], [1.089, 2.585, 15.838], [8.448, 5.665, 16.742], [2.057, 10.3, 13.241], [4.945, 3.223, 18.944], [9.655, 7.649, 15.814], [1.329, 0.326, 16.895], [6.479, 7.548, 13.354], [6.793, 2.892, 18.289], [9.209, 5.774, 14.043], [7.406, 2.707, 13.854], [1.694, 3.832, 14.623], [9.691, 0.983, 13.287], [2.009, 3.868, 11.436]]}, "structure_after_r2SCAN": {"cell_angstrom": [10.5, 10.5, 28.0], "elements": "O O Si O O O O O O Si Si Si Si O O Si O Si O O O Si Si O O Si O O Si O O O O Si O Si Si O O Si O O O O O O O O Si O O O Si O O O O Si Si Si Si O Si Si O O O O O Si O O Hf O O Hf O Hf Hf O O O Hf Hf O O Hf O Hf O Hf O O O Hf O Hf O O O O O Hf O O O O O O O O O O O O O O O O Hf O O Hf Hf O O O Hf O O Hf Hf O O O Hf O O Hf Hf O Hf Hf Hf Li O O Li Li O O Ga O O Li Ga Li Li", "tags": "11001001010010001110111011101010100111100110100101100101011000010011101021212121212121112222221211111221222211121111211111121122221122221221212211111111111111", "positions_angstrom": [[0.904, 3.435, 12.956], [4.318, 8.638, 10.094], [0.344, 5.976, 6.396], [9.718, 9.804, 5.585], [4.89, 1.356, 10.079], [4.152, 6.838, 8.083], [7.251, 0.693, 5.469], [9.738, 4.892, 11.486], [0.529, 8.757, 7.704], [6.414, 1.259, 10.599], [0.458, 9.596, 9.076], [3.5, 6.407, 6.656], [8.607, 6.272, 15.135], [6.832, 5.11, 6.946], [0.654, 3.058, 8.128], [5.507, 4.121, 6.815], [7.031, 10.44, 9.913], [9.79, 9.138, 11.788], [7.462, 5.139, 9.275], [6.113, 8.684, 8.089], [2.406, 2.227, 9.842], [6.29, 3.993, 9.569], [9.172, 6.185, 12.289], [4.323, 5.068, 6.199], [2.604, 8.377, 12.213], [2.973, 9.156, 10.868], [8.305, 9.574, 12.374], [5.189, 3.599, 8.323], [0.856, 2.089, 9.38], [5.562, 2.706, 5.943], [7.043, 6.715, 14.951], [8.28, 10.356, 7.672], [8.885, 2.559, 12.776], [6.818, 10.139, 8.356], [4.544, 0.043, 5.553], [3.523, 1.612, 10.838], [4.404, 4.28, 12.034], [6.453, 0.986, 12.194], [9.764, 9.28, 10.132], [5.759, 1.071, 6.106], [3.595, 9.379, 7.703], [3.054, 5.15, 11.902], [7.078, 2.644, 10.08], [9.48, 6.137, 7.326], [3.729, 2.75, 11.954], [8.721, 3.647, 7.676], [3.735, 7.748, 5.694], [1.79, 9.07, 9.815], [0.486, 8.895, 6.069], [0.027, 2.578, 10.664], [10.076, 7.532, 12.102], [1.92, 6.02, 6.874], [4.563, 8.34, 8.507], [4.914, 4.97, 16.032], [1.916, 9.595, 5.625], [5.409, 4.501, 10.81], [0.292, 7.362, 5.5], [7.076, -0.212, 13.165], [4.896, 3.689, 14.972], [8.717, 0.44, 6.201], [3.476, 9.358, 6.075], [0.119, 4.393, 5.918], [10.071, 3.192, 6.912], [10.023, 3.357, 12.053], [9.642, 1.796, 6.199], [0.574, 0.648, 8.7], [6.034, 9.098, 13.504], [3.063, 0.193, 11.433], [5.2, 4.172, 13.456], [8.234, 5.179, 7.813], [0.274, 10.142, 12.518], [5.866, 0.78, 7.702], [6.738, 5.35, 20.767], [3.608, 7.547, 15.016], [4.989, 6.464, 20.476], [6.325, 6.249, 17.004], [6.737, 3.977, 22.239], [3.14, 6.765, 13.223], [1.49, 2.686, 21.867], [7.659, 6.617, 12.039], [3.24, 3.977, 22.238], [6.763, -0.158, 18.64], [8.489, 7.937, 21.863], [6.96, 1.266, 16.492], [1.492, 9.192, 20.28], [7.524, 0.62, 14.456], [8.439, 3.744, 18.082], [3.456, 2.935, 15.061], [3.238, 5.35, 20.764], [3.238, 9.227, 22.239], [10.239, 0.104, 20.763], [10.239, 3.98, 22.24], [3.239, 1.536, 22.293], [6.739, 6.786, 22.292], [1.39, 9.189, 18.189], [1.49, 3.941, 20.283], [10.495, 6.419, 17.202], [10.085, 5.166, 18.678], [1.305, 4.907, 16.623], [8.638, -0.015, 16.694], [2.44, 5.359, 14.558], [8.487, 3.942, 20.284], [8.489, 2.686, 21.866], [10.269, -0.019, 18.652], [10.239, 1.538, 22.291], [3.238, 6.786, 22.289], [4.989, 1.215, 20.476], [10.239, 6.789, 22.291], [3.109, 2.368, 17.871], [1.757, 7.492, 17.171], [10.104, 7.975, 18.382], [8.487, 9.191, 20.279], [7.046, 8.027, 17.565], [8.684, 2.528, 16.384], [4.942, 6.628, 12.676], [3.27, 9.911, 18.567], [8.488, 6.466, 20.475], [3.048, 5.211, 18.538], [6.9, 5.221, 18.557], [10.244, 1.315, 16.898], [4.655, 7.299, 17.463], [6.066, 2.668, 15.333], [3.045, 1.072, 16.071], [6.738, 0.101, 20.766], [5.057, 0.136, 16.606], [10.35, 2.674, 18.316], [10.238, 9.23, 22.232], [1.49, 7.936, 21.863], [4.988, 9.188, 20.282], [1.49, 1.218, 20.476], [8.509, 9.215, 18.206], [1.741, 3.695, 18.233], [4.99, 3.939, 20.281], [6.74, 1.536, 22.292], [6.74, 9.227, 22.238], [4.989, 7.934, 21.865], [3.169, 0.118, 14.48], [8.489, 1.217, 20.475], [3.238, 0.101, 20.767], [3.115, 6.174, 16.427], [1.488, 6.466, 20.474], [5.123, 9.222, 18.086], [10.238, 5.352, 20.767], [4.99, 2.685, 21.865], [4.412, 9.283, 14.581], [1.113, 2.27, 15.702], [8.485, 5.326, 16.496], [2.005, 10.144, 13.144], [4.958, 2.867, 18.692], [9.614, 7.402, 15.67], [1.386, -0.033, 16.674], [6.472, 7.332, 13.18], [6.822, 2.527, 18.081], [9.254, 5.6, 13.84], [7.288, 2.446, 13.674], [1.67, 3.674, 14.617], [9.562, 0.873, 13.266], [1.97, 3.767, 11.436]]}, "run_times": ["melt and quench of 2 cells with the learned potential PET-MAD, 64 runs (158 atoms): 2,067 to 6,569 s each on 4 vCPUs (AMD EPYC, Intel Xeon).", "r²SCAN relaxation, 126 runs (158 atoms): 96 to 869 s each on 16 vCPUs (AMD EPYC, Intel Xeon).", "HSE06 single point, 4 runs (158 atoms): 362 to 880 s each on 16 vCPUs (AMD EPYC, Intel Xeon)."]}